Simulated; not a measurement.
{"formula": "K4Fe2O5", "space_group": "P2_1/c", "property": "magnetic ordering temperature, exchange couplings and magnons", "method": {"name": "r²SCAN linear response, with a classical Monte Carlo", "program": "The DFT code and UppASD 6.0.2"}, "notes": ["These values belong to the calculated collinear order, which may well not be the real one, and another order would have others.", "The spins are turned slightly, with all the electrons free to relax, and the energy is mapped on E = −Σ J e·e over pairs of unit vectors, so a positive J favours parallel spins.", "The response leaves out the U with which the crystal was relaxed.", "The Curie–Weiss temperature is much rougher than an ordering temperature, and can have the wrong sign where couplings compete.", "A coupling's neighbours are the number of such pairs that an atom of its first site has, on average.", "With the same couplings, quantum spins S would have mean-field and Curie–Weiss temperatures (S + 1)/S times as large as these classical ones.", "An element's sites are numbered as they come in the structure.", "The remaining notes are on the crystal's structure and ground state.", "In our tests on oxides, the gap in r²SCAN with a U missed measured ones by 0.5 eV on average, and was about as often too wide as too narrow.", "r²SCAN+U can choose the wrong magnetic order, or give one to a crystal that really has none."], "caution": "Some of these results are doubtful; see the notes after them.", "values": {"neel_temperature_K": 337, "mean_field_temperature_K": 989, "curie_weiss_temperature_K": -977, "model_keeps_the_order": true, "magnon_bandwidth_meV": 108, "fastest_magnon_speed_km_per_s": 40, "mean_spins_with_what_they_induce_μB": {"Fe": 4.73}, "chief_couplings": [{"pair": "Fe–Fe", "distance_Å": 3.57, "neighbours": 2, "spins": "opposed", "J_meV": -75.5}, {"pair": "Fe–Fe", "distance_Å": 3.81, "neighbours": 1, "spins": "opposed", "J_meV": -103.1}, {"pair": "Fe–Fe", "distance_Å": 5.24, "neighbours": 2, "spins": "parallel", "J_meV": 0.44}, {"pair": "Fe–Fe", "distance_Å": 7.08, "neighbours": 1, "spins": "opposed", "J_meV": -0.12}]}, "structure": {"cell": {"a": 6.401, "b": 5.923, "c": 9.972, "beta": 103.51}, "sites": [["K", "4e", 0.2332, 0.1213, 0.4836], ["K", "4e", 0.4043, 0.5913, 0.6629], ["Fe", "4e", 0.0932, 0.6135, 0.3449], ["O", "2a", 0, 0, 0], ["O", "4e", 0.0996, 0.1455, 0.7301], ["O", "4e", 0.3633, 0.7341, 0.403]], "relaxed_in": "r²SCAN+U (U = 2.5 eV on Fe)", "starting_structure": "a calculated one from the Materials Project"}, "ground_state": {"method": "r²SCAN+U", "program": "dft", "energy_above_hull_meV_per_atom": 0, "magnetic_order": "antiferromagnetic"}, "notes_on_the_results": {"notes": ["In this calculation it is an insulator. The moment on O3 (0.32 μB) counts as induced, and not as a spin. Induced moments are by Hirshfeld's partitioning.", "All of one atom's couplings add up to: Fe +256 meV. In such a sum each counts as positive where it favours this order. The model fades them out between 7 and 14 Å, and each sum is of the faded ones, though the chief couplings are given whole. In the model, parallel spins lie 254 meV per spin above this order, with the structure held.", "This order isn't quite stable in the model, but cooling it in UppASD finds nothing that is lower by a thousandth of its energy.", "In one direction its order has next to no stiffness, since its layers or chains are hardly coupled or since couplings cancel, and a lone layer or chain of such spins never quite orders. So the Monte Carlo's figure is only an estimate: the temperature at which the order spreads across the finite sample that was simulated, or across one of its layers. Whether and where the real crystal orders would depend on its anisotropy and on quantum fluctuations, which are left out.", "The magnons are from linear spin-wave theory without anisotropy. The long waves' speed in the slowest direction couldn't be settled.", "The response is on a k-mesh of 60 points, with a smearing of 0.05 eV.", "For Cr, Mn, Fe and Ni, r²SCAN's couplings are usually too strong (judging by Alaei et al., arXiv:2504.15764). Classical spins order too low, which partly hides that in the temperature.", "The remaining notes are on the crystal's structure and ground state.", "Learned potentials relaxed some other structures of this formula and put them higher, and DFT didn't calculate them, so one may still be lower."]}, "run_times": {"this_property": ["r²SCAN single point (22 atoms, 36 k-points, spin-polarised, light settings): 12 s on 16 vCPUs (AMD EPYC).", "r²SCAN single point with exchange couplings (22 atoms, 60 k-points, spin-polarised): 4.8 min on 16 vCPUs (Intel Xeon).", "UppASD, classical Heisenberg Monte Carlo temperature scan with the model's ground state and spin waves (4 spins and 240 couplings per cell, supercells of some thousands of spins): 5.8 min on 2 vCPUs (AMD EPYC).", "Together these used 91 vCPU-minutes."]}}